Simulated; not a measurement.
{"formula": "Fr2CuAsS4", "space_group": "P-1", "property": "electric field gradients and quadrupole couplings", "method": {"name": "r²SCAN+rVV10", "program": "dft", "known_error": "In our tests on 74 crystals, 83 quadrupole couplings of various elements lay typically 10% from the measured ones, and within 25% four times in five, though small ones can be far off."}, "notes": ["The gradients are for atoms at rest. Vzz is the tensor's principal value of largest size. A coupling is the size of eQVzz/h, for the isotope's tabulated quadrupole moment Q (Stone, IAEA, INDC(NDS)-0833, 2021). A site's number counts its element's sites in the structure's order.", "We haven't compared a gradient at Fr1 and Fr2 with measurement, so the known error doesn't cover it.", "The values leave out spin–orbit coupling.", "The remaining notes are on the crystal's structure and ground state.", "Nearly all the compounds of Fr from which the hull is built are copies of like elements' compounds, so a missing competing phase is likelier than usual.", "r²SCAN+rVV10 puts Cu's and Ag's filled d levels too high, so such a compound's gap is typically 0.6 to 1.1 eV too narrow, and can close."], "caution": "Some of these results are doubtful; see the notes after them.", "values": {"sites": {"Fr1": {"Vzz_1e21_V_per_m2": 19.2, "asymmetry": 0.3}, "Fr2": {"Vzz_1e21_V_per_m2": 16.3, "asymmetry": 0.8}, "Cu": {"Vzz_1e21_V_per_m2": 3.54, "asymmetry": 0.94, "Vzz_axis": "at 85° to its shortest bond (to S)", "isotope": "63Cu", "quadrupole_coupling_size_MHz": 18.8, "highest_NQR_line_MHz": 10.7}, "As": {"Vzz_1e21_V_per_m2": 1.81, "asymmetry": 0.65, "isotope": "75As", "quadrupole_coupling_size_MHz": 13.6, "highest_NQR_line_MHz": 7.27}, "S1": {"Vzz_1e21_V_per_m2": 20.3, "asymmetry": 0.39, "isotope": "33S", "quadrupole_coupling_size_MHz": 34.1, "highest_NQR_line_MHz": 17.5}, "S2": {"Vzz_1e21_V_per_m2": 19.3, "asymmetry": 0.12, "isotope": "33S", "quadrupole_coupling_size_MHz": 32.4, "highest_NQR_line_MHz": 16.2}, "S3": {"Vzz_1e21_V_per_m2": 21.6, "asymmetry": 0.07, "isotope": "33S", "quadrupole_coupling_size_MHz": 36.2, "highest_NQR_line_MHz": 18.1}, "S4": {"Vzz_1e21_V_per_m2": 21.0, "asymmetry": 0.15, "isotope": "33S", "quadrupole_coupling_size_MHz": 35.2, "highest_NQR_line_MHz": 17.7}}}, "structure": {"cell": {"a": 6.578, "b": 7.305, "c": 10.509, "alpha": 74.42, "beta": 77.82, "gamma": 73.38}, "sites": [["Fr", "2i", 0.2063, 0.2508, 0.091], ["Fr", "2i", 0.278, -0.0022, 0.6966], ["Cu", "2i", 0.1272, 0.5732, 0.5701], ["As", "2i", 0.3562, 0.6246, 0.2774], ["S", "2i", 0.2307, 0.8346, 0.4058], ["S", "2i", 0.2329, 0.3661, 0.3939], ["S", "2i", 0.2456, 0.7459, 0.0851], ["S", "2i", 0.291, 0.4607, 0.7511]], "relaxed_in": "r²SCAN+rVV10", "starting_structure": "a guess, made by putting other elements into another crystal's structure, with its cell estimated from like compounds, by learned potentials and a fit to DFT's volumes"}, "ground_state": {"method": "r²SCAN+rVV10", "program": "dft", "energy_above_hull_meV_per_atom": 16, "magnetic_order": "none"}, "notes_on_the_results": {"notes": ["By Löwdin's projections, Cu's d orbitals hold 9.78 electrons, and dxy + dx²−y² − (dxz + dyz)/2 − dz² is −0.04, with z along the axis of Vzz. These counts move charge from anions to cations, so they compare only between sites with like neighbours, and to about 0.03 electron. A positive imbalance makes Vzz more positive, but uneven p orbitals, which aren't counted, often outweigh it.", "Where the asymmetry is near 1, Vzz's sign and axis say little."]}, "run_times": {"this_property": ["r²SCAN+rVV10 single point with electric field gradients (16 atoms, 90 k-points): 46 s on 16 vCPUs (Intel Xeon).", "r²SCAN+rVV10 single point (16 atoms, 90 k-points): 47 s on 16 vCPUs (Intel Xeon).", "Together these used 25 vCPU-minutes."]}}